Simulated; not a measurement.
{"material": "amorphous SiO₂/largely crystalline HfO₂ with an oxide layer of B, at 10.9×10¹⁴ cations/cm²", "family": "thinner and thicker dipole layers between amorphous silica and largely crystalline hafnia", "design": {"dopant": "B", "codopant": null, "share": 50, "cations": 12}, "added_cations_1e14_per_cm2": {"B": 10.88}, "method": "Learned potentials made this structure. NEP89 quenched the two films, and PET-MAD relaxed them, and then, with every mass set to 25 u, melted the middle of the stack at 5000 K, held it at 3200 K for 4.5 ps, cooled it to 1400 K in 9 ps and then to 100 K, and relaxed it. r²SCAN at 500 eV (PAW, Γ point, dipole correction) then relaxed it for up to 12 steps, towards 0.12 eV/Å. Atoms tagged 0 stayed where the potentials put them, and those tagged 2 moved as one body. The undoped stacks' and crystalline oxides' values were calculated beforehand in the DFT code, with the same PAW files. A threshold shift is the vacuum step of a blank, which is the same stack with a layer of HfO₂, less this stack's. The blank's layer has as many cations as this one. What HSE06 adds to the blank is taken from a blank with eight. No cell was tested for whether bonds still join the silica to the hafnia.", "check_against_measurements": "At this dose the method failed its check. With La, Al and Y, mean shifts from the blank were 0.37 V off, where predicting no shift gives 0.29, though the three came out in the measured order. From the stack with no layer, which wasn't the check's zero, they were 0.20 V off. The measured values were interpolated or scaled from other doses, and the other elements and quantities are unchecked at this one. No measured shift was compared for B.", "limits": "There is no silicon channel, gate metal or fixed charge, and the layer was put at the interface by hand. The potentials have no explicit long-range electrostatics. PET-MAD's energies favour large dipoles more than r²SCAN's do, so it probably exaggerates differences between layers. The slab's free faces can set its gap. The melt's height is fixed by an assumed volume for each oxide, which the added thickness mostly repeats.", "note": "This is one small glass. Its step scatters from glass to glass by 0.6 to 1.2 V, depending on the layer, so only the mean of many is a prediction. A state's shares are as the DFT code divides it among the atoms, and another division would give other shares.", "zero_of_the_shifts": "The blank only adds HfO₂ to HfO₂, which should shift nothing, yet its vacuum step lies 0.41 ± 0.05 V from that of the stack with no layer, for an unknown cause. So the zero of these shifts is unsure by about that much, and those from the blank were mostly more negative than the measured ones. This layer's mean shift is negative from the blank and positive from the stack with no layer, so the calculation doesn't show which way it moves a threshold.", "threshold_shift_of_all_cells_V": {"mean": -0.184, "standard_error": 0.105, "cells": 127, "mean_from_the_stack_with_no_layer": 0.22}, "r2SCAN": {"vacuum_step_hafnia_less_silica_eV": -1.394, "slab_gap_eV": 4.123, "highest_filled_state_shares": {"O": 0.94, "Si": 0.0, "Hf": 0.05, "B": 0.01}, "lowest_empty_state_shares": {"O": 0.4, "Si": 0.0, "Hf": 0.6, "B": 0.0}, "threshold_shift_V": -0.156, "largest_force_left_eV_per_angstrom": 0.898, "dopants": {"B": {"effective_coordination_number": 2.79, "oxygen_bond_angstrom": 1.351, "share_of_its_oxygens_on_Si": 0.11, "share_of_its_oxygens_on_Hf": 0.59}}, "Si_O_Si_bridges": 46, "oxygens_on_one_Si": 4, "O_O_bonds": 0}, "structure_from_the_learned_potentials": {"cell_angstrom": [10.5, 10.5, 30.0], "elements": "O Si Si O O O Si O O O O Si O Si Si O Si Si O O O Si Si O O O O O O O O O Si O O O Si Si O O O Si O O O O Si O Si O Si O O O O Si O O Si Si O O Si Si O O Si O Si O O O Hf O O Hf O O Hf O O O Hf Hf Hf O O Hf O O Hf O O Hf O O O Hf O O O O O O Hf Hf O O O O O O O O O O O Hf Hf O O O O O O Hf Hf O O Hf O O Hf Hf Hf O O O O Hf O Hf Hf Hf O B O O O B B O B O B O O B O O O O O O B B B O O B B O O B", "tags": "110111100111101011111011101101111001010000000011000001100111110010010000122122112221122122111222111111122111211212221221112122122211222221111221111111111111111111111111111111", "positions_angstrom": [[1.396, 2.489, 9.86], [1.703, 7.952, 9.483], [0.545, 3.571, 8.997], [0.298, 2.445, 12.335], [0.046, 4.676, 10.105], [8.192, 2.926, 12.085], [4.542, 2.22, 11.873], [4.433, 6.752, 5.41], [5.133, 9.379, 5.906], [8.562, 9.439, 10.709], [4.846, 5.477, 9.634], [10.085, 6.147, 10.604], [8.795, 0.541, 12.796], [8.955, 9.348, 7.047], [5.292, 8.961, 11.88], [5.259, 4.156, 5.466], [10.462, 7.587, 13.154], [8.258, 9.577, 12.319], [1.272, 8.496, 12.72], [4.828, 1.502, 10.426], [7.213, 5.18, 12.803], [8.358, 6.497, 8.3], [2.324, 9.445, 11.933], [5.501, 3.495, 12.012], [3.0, 2.691, 11.922], [4.256, 7.725, 7.848], [8.664, 6.437, 9.884], [10.196, 6.272, 12.206], [6.817, 6.023, 8.224], [3.851, 9.384, 12.553], [9.104, 8.469, 13.088], [6.667, 9.366, 12.636], [5.716, 0.408, 9.628], [9.848, 2.943, 8.023], [9.446, 10.3, 8.261], [3.822, 5.785, 13.285], [4.066, 5.213, 5.844], [1.607, 2.03, 11.436], [5.896, 3.523, 7.876], [5.955, 1.586, 5.951], [10.474, 4.151, 5.733], [6.244, 3.152, 6.33], [1.408, 8.662, 8.084], [2.59, 8.597, 5.843], [10.284, 9.016, 6.121], [8.441, 7.936, 7.621], [7.013, 3.951, 11.739], [9.606, 1.323, 10.432], [6.064, 0.06, 6.564], [7.864, 3.404, 6.144], [1.165, 8.214, 6.551], [2.559, 4.74, 5.396], [1.379, 4.453, 7.9], [7.268, 0.86, 9.607], [1.77, 0.441, 11.74], [1.242, 4.994, 6.348], [0.971, 6.608, 6.379], [2.512, 6.558, 9.413], [9.343, 1.823, 11.965], [8.742, 0.193, 9.68], [5.444, 9.488, 10.364], [7.084, 4.227, 10.148], [9.262, 3.897, 6.808], [3.867, 6.323, 8.637], [2.532, 8.938, 10.414], [5.434, 0.229, 8.064], [4.122, 8.143, 6.249], [0.328, 7.496, 10.113], [6.134, 4.733, 8.938], [9.126, 5.378, 7.45], [7.634, 10.082, 6.407], [3.843, 5.244, 7.443], [5.672, 10.098, 20.398], [5.58, 7.678, 22.787], [5.578, 10.401, 22.593], [0.217, 2.339, 19.161], [9.079, 7.678, 22.785], [7.331, 5.192, 24.548], [5.723, 9.59, 16.792], [7.295, 6.17, 20.771], [9.082, 10.401, 22.594], [0.329, 2.751, 24.598], [9.079, 3.899, 24.175], [8.97, 4.876, 20.505], [0.463, 7.254, 16.548], [3.828, 5.192, 24.548], [9.077, 2.427, 22.785], [2.249, 10.475, 20.455], [3.828, 8.0, 24.6], [7.329, 2.75, 24.604], [9.055, 10.062, 20.514], [1.806, 6.95, 19.574], [7.278, 3.954, 14.852], [9.081, 9.148, 24.177], [0.33, 8.0, 24.6], [0.33, 10.442, 24.551], [0.088, 7.09, 14.659], [1.971, 4.914, 20.485], [3.302, 1.079, 14.644], [2.182, 1.531, 19.109], [9.018, 3.544, 18.981], [7.415, 3.669, 20.91], [5.186, 5.35, 16.357], [0.328, 5.192, 24.548], [2.08, 3.898, 24.175], [7.405, 2.304, 19.289], [5.63, 0.973, 18.795], [3.94, 1.074, 20.896], [7.329, 10.441, 24.55], [7.284, 1.028, 20.939], [3.952, 6.327, 20.973], [9.081, 5.152, 22.591], [9.073, 0.936, 19.074], [2.08, 10.401, 22.593], [5.58, 5.152, 22.592], [5.58, 2.427, 22.788], [5.806, 3.536, 19.141], [5.58, 3.898, 24.175], [7.329, 6.563, 23.075], [0.308, 2.014, 17.198], [2.529, 9.35, 18.724], [0.399, 0.935, 20.891], [2.08, 2.426, 22.785], [5.223, 8.861, 18.671], [3.83, 2.751, 24.601], [3.829, 1.312, 23.076], [5.632, 4.993, 20.495], [7.33, 8.0, 24.602], [2.078, 5.152, 22.592], [2.08, 9.148, 24.176], [4.596, 5.844, 18.621], [0.319, 3.787, 20.86], [0.328, 6.562, 23.074], [5.58, 9.148, 24.177], [0.328, 1.312, 23.075], [2.079, 7.678, 22.784], [3.829, 10.442, 24.552], [3.619, 3.795, 20.461], [9.782, 8.745, 17.211], [3.77, 7.66, 19.387], [3.302, 10.401, 16.736], [7.328, 1.312, 23.076], [3.829, 6.563, 23.074], [4.049, 2.425, 19.021], [7.405, 9.064, 20.386], [7.24, 3.344, 15.989], [9.474, 0.362, 16.149], [0.315, 8.782, 20.305], [3.86, 9.027, 20.845], [2.614, 0.537, 15.666], [0.87, 5.161, 17.763], [2.144, 8.334, 16.653], [4.499, 4.975, 17.493], [10.205, 5.89, 17.998], [4.498, 6.503, 12.57], [7.266, 2.675, 17.026], [5.03, 1.265, 13.084], [0.683, 7.476, 20.214], [7.616, 9.647, 16.916], [3.889, 3.765, 17.542], [6.638, 6.282, 14.789], [5.4, 7.767, 16.123], [1.317, 4.192, 18.655], [5.214, 7.317, 11.834], [4.636, 0.85, 14.332], [8.977, 9.743, 16.764], [5.703, 6.491, 15.801], [5.478, 0.256, 15.188], [1.642, 5.607, 16.762], [2.57, 9.368, 17.359], [7.018, 5.168, 14.144], [0.081, 6.438, 20.925], [1.267, 0.498, 15.64], [0.18, 0.984, 16.354]]}, "structure_after_r2SCAN": {"cell_angstrom": [10.5, 10.5, 30.0], "elements": "O Si Si O O O Si O O O O Si O Si Si O Si Si O O O Si Si O O O O O O O O O Si O O O Si Si O O O Si O O O O Si O Si O Si O O O O Si O O Si Si O O Si Si O O Si O Si O O O Hf O O Hf O O Hf O O O Hf Hf Hf O O Hf O O Hf O O Hf O O O Hf O O O O O O Hf Hf O O O O O O O O O O O Hf Hf O O O O O O Hf Hf O O Hf O O Hf Hf Hf O O O O Hf O Hf Hf Hf O B O O O B B O B O B O O B O O O O O O B B B O O B B O O B", "tags": "110111100111101011111011101101111001010000000011000001100111110010010000122122112221122122111222111111122111211212221221112122122211222221111221111111111111111111111111111111", "positions_angstrom": [[1.438, 2.514, 9.854], [1.714, 7.96, 9.487], [0.545, 3.571, 8.997], [0.358, 2.479, 12.324], [0.051, 4.684, 10.108], [8.267, 3.048, 12.108], [4.637, 2.348, 11.771], [4.433, 6.752, 5.41], [5.133, 9.379, 5.906], [8.535, 9.534, 10.69], [4.847, 5.475, 9.637], [10.097, 6.161, 10.606], [8.802, 0.626, 12.771], [8.955, 9.348, 7.047], [5.31, 9.079, 11.883], [5.259, 4.156, 5.466], [10.463, 7.643, 13.137], [8.266, 9.656, 12.302], [1.287, 8.533, 12.738], [4.902, 1.766, 10.268], [7.286, 5.386, 12.634], [8.358, 6.497, 8.3], [2.347, 9.472, 11.944], [5.562, 3.632, 12.061], [3.075, 2.721, 11.895], [4.256, 7.725, 7.848], [8.672, 6.44, 9.887], [10.226, 6.307, 12.213], [6.817, 6.023, 8.224], [3.864, 9.431, 12.593], [9.132, 8.54, 13.027], [6.696, 9.391, 12.656], [5.748, 0.566, 9.589], [9.848, 2.943, 8.023], [9.446, 10.3, 8.261], [3.679, 5.907, 12.946], [4.066, 5.213, 5.844], [1.67, 2.064, 11.43], [5.896, 3.523, 7.876], [5.955, 1.586, 5.951], [10.474, 4.151, 5.733], [6.244, 3.152, 6.33], [1.408, 8.662, 8.084], [2.59, 8.597, 5.843], [10.284, 9.016, 6.121], [8.441, 7.936, 7.621], [7.077, 4.05, 11.711], [9.618, 1.398, 10.415], [6.064, 0.06, 6.564], [7.864, 3.404, 6.144], [1.165, 8.214, 6.551], [2.559, 4.74, 5.396], [1.379, 4.453, 7.9], [7.306, 0.978, 9.527], [1.817, 0.472, 11.717], [1.242, 4.994, 6.348], [0.971, 6.608, 6.379], [2.51, 6.56, 9.405], [9.384, 1.903, 11.95], [8.753, 0.271, 9.655], [5.438, 9.722, 10.421], [7.114, 4.206, 10.11], [9.262, 3.897, 6.808], [3.867, 6.323, 8.637], [2.552, 8.928, 10.436], [5.434, 0.229, 8.064], [4.122, 8.143, 6.249], [0.33, 7.513, 10.107], [6.134, 4.733, 8.938], [9.126, 5.378, 7.45], [7.634, 10.082, 6.407], [3.843, 5.244, 7.443], [6.131, 10.019, 20.086], [6.035, 7.61, 22.414], [6.034, 10.333, 22.22], [0.653, 2.229, 18.832], [9.534, 7.609, 22.412], [7.786, 5.123, 24.175], [5.98, 9.815, 16.654], [7.744, 6.116, 20.397], [9.537, 10.333, 22.221], [0.784, 2.683, 24.225], [9.534, 3.83, 23.802], [9.497, 4.902, 20.037], [0.495, 7.324, 16.513], [4.284, 5.124, 24.175], [9.532, 2.359, 22.412], [2.702, 10.346, 20.09], [4.284, 7.932, 24.227], [7.784, 2.682, 24.23], [9.556, 9.922, 20.125], [2.309, 6.873, 19.184], [7.492, 4.372, 14.764], [9.536, 9.08, 23.804], [0.785, 7.932, 24.227], [0.785, 10.374, 24.178], [-0.02, 7.185, 14.673], [2.433, 4.848, 20.138], [3.652, 1.372, 14.454], [2.59, 1.385, 18.731], [9.49, 3.439, 18.597], [7.928, 3.657, 20.47], [5.14, 5.566, 15.953], [0.783, 5.124, 24.175], [2.535, 3.83, 23.802], [7.882, 2.268, 18.937], [5.956, 0.79, 18.291], [4.402, 0.98, 20.5], [7.784, 10.372, 24.177], [7.658, 0.994, 20.544], [4.411, 6.225, 20.61], [9.536, 5.083, 22.218], [9.489, 0.844, 18.739], [2.535, 10.332, 22.22], [6.035, 5.084, 22.219], [6.035, 2.359, 22.415], [6.172, 3.32, 18.908], [6.035, 3.83, 23.802], [7.784, 6.495, 22.702], [0.647, 1.856, 16.884], [3.131, 9.233, 18.312], [0.841, 0.852, 20.53], [2.535, 2.358, 22.412], [5.847, 8.716, 18.491], [4.285, 2.683, 24.228], [4.284, 1.243, 22.703], [6.131, 4.898, 20.146], [7.785, 7.932, 24.229], [2.534, 5.084, 22.219], [2.535, 9.08, 23.803], [5.143, 5.723, 18.303], [0.75, 3.747, 20.5], [0.784, 6.494, 22.701], [6.035, 9.08, 23.804], [0.783, 1.244, 22.702], [2.534, 7.61, 22.411], [4.284, 10.374, 24.178], [3.98, 3.672, 20.083], [9.851, 8.73, 17.519], [4.315, 7.58, 19.036], [3.491, 10.455, 16.348], [7.784, 1.244, 22.704], [4.284, 6.495, 22.701], [4.428, 2.327, 18.636], [7.881, 9.002, 20.203], [7.539, 3.56, 15.753], [9.931, 0.038, 15.919], [0.932, 8.742, 19.993], [4.285, 8.924, 20.52], [2.876, 0.678, 15.298], [1.106, 5.142, 17.601], [1.974, 8.601, 16.312], [4.826, 4.974, 17.136], [10.436, 5.79, 18.085], [4.435, 6.618, 12.311], [7.634, 2.756, 16.69], [5.273, 1.27, 12.82], [1.244, 7.421, 19.878], [7.867, 9.697, 16.645], [4.325, 3.722, 17.191], [6.642, 6.624, 14.539], [5.33, 7.988, 15.986], [1.733, 4.117, 18.287], [5.226, 7.446, 11.673], [4.953, 1.024, 14.138], [9.227, 9.686, 16.732], [5.672, 6.762, 15.54], [5.791, 0.479, 15.03], [1.696, 5.733, 16.543], [2.81, 9.409, 16.977], [7.107, 5.497, 13.967], [0.595, 6.426, 20.596], [1.548, 0.627, 15.103], [0.524, 0.856, 16.007]]}, "run_times": ["melt and quench of 2 cells with the learned potential PET-MAD, 64 runs (174 atoms): 2,327 to 4,877 s each on 4 vCPUs (AMD EPYC, Intel Xeon).", "r²SCAN relaxation, 128 runs (174 atoms): 106 to 581 s each on 16 vCPUs (AMD EPYC, Intel Xeon).", "HSE06 single point, 4 runs (174 atoms): 406 to 969 s each on 16 vCPUs (AMD EPYC, Intel Xeon)."]}